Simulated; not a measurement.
{"compound": "In(C13H20N2O2)Cl", "formula": "C13H20ClInN2O2", "g_per_mol": 386.6, "ligands_with_charges_guessed_from_their_bond_lengths": {"C13H20N2O2": "CC([O-])=CC(C)=NCCCN=C(C)C=C(C)[O-], bound by 2 N and 2 O", "Cl": "[Cl-], bound by 1 Cl"}, "crystal": "The start is a measured structure (at 150 K, David Pugh et al., 2012, doi:10.1021/ic3006794; COD 4329388). As it's used here, it's in P-1 and is made of molecules, with 4 C13H20ClInN2O2 in a primitive cell.", "method": "Plane-wave PAW DFT in VASP 6.6.1, at 520 eV, without spin–orbit coupling. rev-vdW-DF2 relaxed the crystal, with its cell and in its starting symmetry unless a mode at Γ proved clearly unstable, and the free molecule. r²SCAN-D4, r²SCAN+rVV10 and, in all but the dearest crystals, PBE0-D4 are single points on those structures. The compound is taken to stay this crystal and to evaporate whole: melting, other crystal forms, the loss of a ligand and decomposition weren't calculated, so a value doesn't show that it can be sublimed. Each molecule is in a cube that keeps it over 9 Å from its images, with a dipole correction. The crystal's k-mesh is 2×2×1 for its energies, in a primitive cell of 8.8×12.5×14.7 Å, and repeats over at least 10.5 Å for its relaxation. PBE0's exact exchange is cut off at 7 Å in both phases. No larger or smaller molecule was tried in the vapour. Its vibrations weren't calculated, so it has no vapour pressure, and the crystal's stability is untested.", "known_errors": ["In a check against measurements, rev-vdW-DF2 met our marks for enthalpies and temperatures, but missed our mark for changes between like compounds. They're mostly halides, carbonyls, cyclopentadienyls and β-diketonates, with no amide or alkoxide. Some vibrations, single points and gases' shapes were redone after its first scores.", "On 69 measured crystals the enthalpy's mean error was 13% in rev-vdW-DF2, 13% in r²SCAN-D4, 19% in r²SCAN+rVV10 and 11% in PBE0-D4, with biases of +8%, +3%, +17% and +3%. Part of that is the measurements', as two of one compound differ by 13% on average, in the 39 that have several. In rev-vdW-DF2 the change between 92 like pairs was off by 14 kJ/mol (81% of its mean size), with the right sign in 40 of the 53 changes of 10 kJ/mol or more.", "On 29, the kelvins at which a measured pressure is reached were off by 8%, 12%, 8% and 12%, in that order of methods, and the pressures by a mean 1.0, 1.6, 1.0 and 1.7 powers of ten. For the 16 metal-organics, hypothetical packings included, log10 of the calculated pressure over the measured one averaged +1.2, +1.9, +0.1 and +2.4, and 9 M(acac)3's entropies of sublimation were 12 to 20% too high, which r²SCAN+rVV10's high enthalpies offset.", "Hypothetical packings were off by 24% in 25 enthalpies and 15% in 6 temperatures, in rev-vdW-DF2. The worst temperature, ZrBr4's, was off by -44%.", "A second DFT program, our DFT code, repeated 44 early crystals' static energies on the same structures. It differed by a mean 1.5% in r²SCAN+rVV10, but was always lower in rev-vdW-DF2: by 4 to 7% for compounds with carbon, and by up to 18% for halides.", "In small crystals, 680 eV (six tested) or finer grids (five) moved the static energies by 0.6% at most. Another 3 Å on the least vacuum and the mesh's least repeat (eleven) moved them by up to 0.3%, or 2% in SbI3. A larger cell for the vibrations moved six crystals' entropies by up to 1.6%, and their lowest optical modes by up to 7%, but in 39 whose first cell had forces of over 0.04 eV/Å it moved the entropy by up to 6%, and in 17 of those a low mode by 10 to 58%. ", "For a random 30 early molecules of over 35 atoms, a longer search of the gas's shapes, from another seed, gained at most 0.6 kJ/mol (0.3% of the static energy). "], "spin": {"net_unpaired_electrons": "0", "about": "No other spin of the crystal's own molecule was calculated."}, "sublimation": [{"change": "In(C13H20N2O2)Cl, crystal → In(C13H20N2O2)Cl, gas", "static_energy_kJ_per_mol": {"rev-vdW-DF2": 154.0, "r²SCAN-D4": 144.7, "r²SCAN+rVV10": 160.4, "PBE0-D4": 142.8, "range": "17.6 kJ/mol, 12% of their mean size"}, "enthalpy_at_298_K_kJ_per_mol_guessed_as_2RT_less": {"rev-vdW-DF2": 149.1, "r²SCAN-D4": 139.7, "r²SCAN+rVV10": 155.5, "PBE0-D4": 137.8, "range": "17.7 kJ/mol, 12% of their mean size"}}], "parts_of_the_first_static_energy_kJ_per_mol": {"parting_the_rigid_molecules_in_rev-vdW-DF2": 167.3, "their_relaxing_in_the_gas_in_rev-vdW-DF2": -13.2, "the_D4_term_of_r²SCAN-D4": 76.5, "the_D4_term_of_PBE0-D4": 130.6}, "in_rev-vdW-DF2": {"mean_bonds_Å": {"measured": {"In–Cl": 2.391, "In–O": 2.102, "In–N": 2.181}, "relaxed_crystal": {"In–Cl": 2.427, "In–O": 2.142, "In–N": 2.192}, "gas": {"In–Cl": 2.384, "In–O": 2.138, "In–N": 2.213}}, "crystal": {"density_g_per_cm3": 1.711, "short_contacts_between_molecules_Å": {"Cl···H": 2.47, "C···H": 2.66, "O···H": 2.41, "In···C": 3.56}, "space_group": "P-1", "hall_symbol": "-P 1", "cell_Å_and_degrees": [8.769, 12.512, 14.66, 93.866, 95.761, 109.451], "fractional_sites": "In 0.8694 0.7550 0.4590; In 0.6132 0.7226 0.9354; Cl 0.6421 0.7940 0.3792; Cl 0.5313 0.8429 0.8307; O 0.0286 0.8238 0.3586; O 0.8827 0.5944 0.4131; O 0.4784 0.5607 0.8596; O 0.8115 0.6977 0.8714; N 0.0615 0.8742 0.5586; N 0.7544 0.6788 0.5757; N 0.4323 0.6840 0.0328; N 0.8008 0.8418 0.0413; C 0.2707 0.8627 0.4665; C 0.7218 0.4838 0.5205; C 0.1824 0.8366 0.3784; C 0.8066 0.4980 0.4445; C 0.2160 0.8867 0.5513; C 0.6988 0.5679 0.5831; C 0.2676 0.8252 0.2961; C 0.8167 0.3951 0.3896; C 0.3408 0.9247 0.6359; C 0.6078 0.5257 0.6626; C 0.0128 0.9075 0.6462; C 0.7257 0.7586 0.6444; C 0.8285 0.8826 0.6377; C 0.2737 0.4926 0.9594; C 0.0370 0.8168 0.9799; C 0.3473 0.4855 0.8802; C 0.9669 0.7432 0.8996; C 0.3101 0.5856 0.0288; C 0.9603 0.8625 0.0459; C 0.2690 0.3850 0.8086; C 0.0763 0.7096 0.8390; C 0.1951 0.5705 0.1006; C 0.0721 0.9412 0.1255; C 0.4431 0.7751 0.1046; C 0.7438 0.9021 0.1131; C 0.5652 0.8905 0.0918; H 0.3989 0.8699 0.4705; H 0.6673 0.3959 0.5358; H 0.1809 0.7613 0.2433; H 0.3749 0.8008 0.3148; H 0.3091 0.9072 0.2663; H 0.7519 0.3854 0.3192; H 0.7635 0.3169 0.4221; H 0.9457 0.4079 0.3831; H 0.3414 0.0058 0.6704; H 0.4637 0.9361 0.6183; H 0.3121 0.8609 0.6858; H 0.6867 0.5580 0.7291; H 0.5597 0.4322 0.6563; H 0.5053 0.5575 0.6662; H 0.0765 0.0000 0.6653; H 0.0503 0.8630 0.7026; H 0.7533 0.7371 0.7146; H 0.5948 0.7498 0.6361; H 0.7891 0.9126 0.5730; H 0.8022 0.9344 0.6938; H 0.1654 0.4197 0.9655; H 0.1701 0.8460 0.9928; H 0.2102 0.4117 0.7483; H 0.1754 0.3153 0.8344; H 0.3615 0.3532 0.7831; H 0.0987 0.6326 0.8608; H 0.1967 0.7765 0.8428; H 0.0168 0.6884 0.7672; H 0.2614 0.5849 0.1708; H 0.1049 0.4844 0.0905; H 0.1297 0.6321 0.0964; H 0.1996 0.9496 0.1216; H 0.0376 0.9100 0.1918; H 0.0641 0.0275 0.1260; H 0.4756 0.7515 0.1735; H 0.3220 0.7840 0.1049; H 0.8178 0.9938 0.1203; H 0.7635 0.8707 0.1807; H 0.5406 0.9134 0.0215; H 0.5439 0.9549 0.1392"}, "gas": {"In(C13H20N2O2)Cl": {"search": "The learned potential OrbMol-v2 relaxed 16 shaken starts, with any groups turned, and no other isomer tried. DFT relaxed the shape that it has in the crystal's start, and the potential's lowest. The first ended lower, by 0.4 kJ/mol.", "ligand_atoms_at_bonding_distance": "In has 1 Cl and 2 N and 2 O", "dipole_D": 6.7, "structure_Å": "In 0.252 -0.383 -0.244; Cl 1.280 -1.304 -2.188; O 1.088 -1.700 1.232; O -1.601 -1.212 0.393; N 1.198 1.237 0.893; N -0.964 1.194 -1.253; C 1.433 -0.053 2.938; C -3.089 0.038 -1.021; C 1.306 -1.361 2.459; C -2.769 -0.981 -0.128; C 1.449 1.154 2.196; C -2.254 1.071 -1.528; C 1.455 -2.520 3.411; C -3.841 -1.937 0.329; C 1.803 2.410 2.958; C -2.919 2.083 -2.432; C 1.350 2.526 0.206; C -0.216 2.315 -1.825; C 1.220 2.390 -1.311; H 1.619 0.048 4.007; H -4.126 0.068 -1.352; H 0.526 -3.110 3.406; H 1.679 -2.200 4.436; H 2.258 -3.181 3.050; H -3.555 -2.963 0.048; H -4.824 -1.704 -0.098; H -3.904 -1.912 1.428; H 2.756 2.830 2.598; H 1.905 2.202 4.029; H 1.038 3.190 2.819; H -2.871 3.095 -1.997; H -3.972 1.830 -2.599; H -2.410 2.133 -3.408; H 2.343 2.950 0.438; H 0.601 3.257 0.575; H -0.724 3.269 -1.583; H -0.193 2.240 -2.930; H 1.798 1.515 -1.657; H 1.689 3.271 -1.780"}}}, "run_times": ["r²SCAN single point on a molecule, to choose its spin, in VASP (39 atoms): 67 s on 16 vCPUs (Intel Xeon).", "rev-vdW-DF2 relaxation of a crystal and its cell in VASP (156 atoms): 1,246 s on 16 vCPUs (AMD EPYC).", "single points on a crystal, up to r²SCAN+rVV10, in VASP (156 atoms): 1,268 s on 16 vCPUs (AMD EPYC).", "single points on a crystal, up to PBE0, in VASP (156 atoms): 5,550 s on 16 vCPUs (AMD EPYC).", "rev-vdW-DF2 single point on a molecule in its crystal's shape, in VASP, 2 runs (39 atoms): 110 to 114 s each on 16 vCPUs (AMD EPYC).", "a search of a molecule's shapes, with the learned potential OrbMol-v2 (39 atoms): 39 s on 8 vCPUs (AMD EPYC).", "rev-vdW-DF2 relaxation of a molecule in VASP, 2 runs (39 atoms): 588 to 656 s each on 16 vCPUs (AMD EPYC).", "single points on a molecule, up to r²SCAN+rVV10, in VASP (39 atoms): 362 s on 16 vCPUs (AMD EPYC).", "single points on a molecule, up to PBE0, in VASP (39 atoms): 388 s on 16 vCPUs (AMD EPYC)."]}